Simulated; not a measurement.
{"formula": "YInO3", "space_group": "P6_3cm", "property": "quasiparticle band gap", "method": {"name": "G₀W₀ from r²SCAN, without phonons or spin–orbit coupling, but for the values that name the coupling", "program": "dft", "known_error": "In our tests on 25 oxides such as SnO₂, CaO and LaAlO₃, G₀W₀ from r²SCAN missed 12 measured band gaps by 0.4 eV on average, either way, and lay 0.3 above 13 edges of absorption."}, "notes": ["For the gap with spin–orbit coupling, each band edge is moved as the coupling moves it in r²SCAN.", "Excitons absorb light below this gap: by some tens of meV in a covalent semiconductor, by up to several tenths of an eV in an oxide, and by 1 to 4 eV where molecular ions or separate groups, such as NO₂⁻ or VO₄³⁻, hold them.", "The DFT code gives the quasiparticle levels, and our own scripts extrapolate them in plane waves and k-points and interpolate them onto a denser mesh of k-points.", "Coordinates of k are in the reciprocal axes of the conventional cell."], "caution": "The crystal's structure or ground state is in some doubt; see the notes after the results.", "structure": {"cell": {"a": 6.288, "c": 12.27}, "sites": [["Y", "2a", 0, 0, 0], ["Y", "4b", "1/3", "2/3", 0.0356], ["In", "6c", 0.3334, 0, 0.2702], ["O", "2a", 0, 0, 0.3022], ["O", "4b", "1/3", "2/3", 0.2422], ["O", "6c", 0.3059, 0, 0.0991], ["O", "6c", 0.3622, 0, 0.4397]], "relaxed_in": "r²SCAN", "starting_structure": "a measured one from the Crystallography Open Database"}, "values": {"band_gap_eV": 4.0, "gap_type": "indirect", "valence_top_at": "near k = (0.42, 0, 0)", "conduction_bottom_at": "Γ", "least_direct_gap_eV": 4.34, "least_direct_gap_at": "Γ", "numerical_error_eV": 0.08, "quasiparticle_weight_at_valence_top": 0.76, "quasiparticle_weight_at_conduction_bottom": 0.83, "gap_between_the_same_states_in_r²SCAN_eV": 2.64, "gap_between_the_same_states_with_bare_exchange_eV": 10.9, "band_gap_with_spin_orbit_eV": 4.0, "least_direct_gap_with_spin_orbit_eV": 4.32}, "measured": ["Measured: band gap 3.8 eV (powder, diffuse reflectance edge)."], "ground_state": {"method": "r²SCAN", "program": "dft", "energy_above_hull_meV_per_atom": 4, "band_gap_eV": 2.64, "magnetic_order": "none"}, "notes_on_the_results": {"notes": ["On 18 k-points, with the screening and the empty bands cut off at 100 eV, G₀W₀'s gap is an unconverged 3.61 eV. Extrapolating the mesh, from 4 and 18 points, changes that by 0.00 eV. Extrapolating the basis, by runs with harder PAW files and cutoffs of up to 260 eV on a coarser mesh, and by a remainder that is fitted to higher cutoffs in small cells, changes it by +0.39 eV. The numerical error is about ±0.08 eV, mostly from the basis.", "Spin–orbit coupling changes r²SCAN's gap by under 0.02 eV.", "The remaining notes are on the crystal's structure and ground state.", "Learned potentials relaxed some other structures of this formula and put them higher, and DFT didn't calculate them, so one may still be lower."]}, "run_times": {"this_property": ["G₀W₀@r²SCAN quasiparticle energies with their ground state, 2 runs (30 atoms, 4 k-points): 23 s (1,080 bands, 100 eV screening cutoff) and 51 s (1,177 bands, 105 eV screening cutoff) on 4 vCPUs (AMD EPYC).", "G₀W₀@r²SCAN quasiparticle energies with their ground state, 2 runs (30 atoms): 41 s (4 k-points, 2,172 bands, 165 eV screening cutoff) and 2.2 min (18 k-points, 1,080 bands, 100 eV screening cutoff) on 16 vCPUs (AMD EPYC).", "G₀W₀@r²SCAN quasiparticle energies with their ground state (30 atoms, 4 k-points, 4,150 bands, 260 eV screening cutoff): 5.0 min on 60 vCPUs (AMD EPYC).", "r²SCAN single point with band energies, 2 runs (30 atoms, 32 k-points): 15 s (bands at 3 k-points) and 18 s (bands at 2 k-points) on 4 vCPUs (Intel Xeon 6975P-C).", "r²SCAN+SOC single point with band energies (30 atoms, 32 k-points, with a search for the band edges over many further k-points): 29 s on 16 vCPUs (AMD EPYC).", "Together these used 6.0 vCPU-hours."]}}